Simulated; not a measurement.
{"formula": "K2Pt(CO3)2", "space_group": "C2/m", "property": "effective masses", "method": {"name": "r²SCAN without spin–orbit coupling or phonons, as the bare bands' conductivity masses, averaged over each edge's carriers at 300 K", "program": "The DFT code and BoltzTraP2 26.3.1"}, "notes": ["A carrier's mass is the harmonic mean over directions.", "The distance to the next band is the least at one k-point, among the states within 0.1 eV of the edge.", "Spin–orbit coupling on its heavy atoms can change the masses markedly.", "Values are capped at 50 mₑ. A heavier mass is only rough, and the interpolation's noise can make it far too light.", "Coordinates of k are in the reciprocal axes of the conventional cell.", "The remaining notes are on the crystal's structure and ground state.", "In our tests on compounds of Rh, Ir, Pd, Pt or Au with oxygen or a halogen, the gap in r²SCAN was typically 30 to 50% narrower than HSE06's, which may itself be too wide."], "caution": "Some of these results are doubtful; see the notes after them.", "values": {"electron_mass_mₑ": 0.89, "electron_masses_by_direction_mₑ": {"along b": 0.33, "along c": 2.9, "normal to the bc plane": "over 50"}, "electron_density_of_states_mass_mₑ": 3.9, "effective_density_of_conduction_states_at_300_K_per_cm3": 1.9e+20, "conduction_bottom_at": "zone-boundary point k = (0.5, 0.5, 0)", "distance_to_the_next_conduction_band_eV": 2.95, "hole_mass_mₑ": 3.4, "hole_masses_by_direction_mₑ": {"along b": 1.1, "along c": "over 50", "normal to the bc plane": "over 50"}, "hole_density_of_states_mass_mₑ": 11, "effective_density_of_valence_states_at_300_K_per_cm3": 9.6e+20, "valence_top_at": "zone-boundary point k = (0.5, 0.5, −0.5)", "distance_to_the_next_valence_band_eV": 0.54}, "structure": {"cell": {"a": 11.438, "b": 5.02, "c": 6.089, "beta": 116.47}, "sites": [["K", "4i", 0.1956, 0, 0.7109], ["Pt", "2a", 0, 0, 0], ["C", "4i", 0.4976, 0, 0.7654], ["O", "4i", 0.3845, 0, 0.1826], ["O", "8j", 0.072, 0.281, 0.2672]], "relaxed_in": "r²SCAN", "starting_structure": "a calculated one from the Alexandria database"}, "ground_state": {"method": "r²SCAN", "program": "dft", "energy_above_hull_meV_per_atom": 22, "magnetic_order": "none"}, "notes_on_the_results": {"notes": ["Electrons, whose edge lies at the zone-boundary point k = (0.5, 0.5, 0): 0.33 mₑ along b, 2.93 along c and 11000 normal to the bc plane, with a harmonic mean of 0.89. Their density-of-states mass, with all bands and valleys, is 3.86 mₑ. At the edge's own wavevector, the next band lies 3.10 eV higher. Among the states within 0.1 eV of the edge, that vertical distance falls to about 2.95 eV.", "Holes, whose edge lies at the zone-boundary point k = (0.5, 0.5, −0.5): 1.14 mₑ along b, 54 along c and 7800 normal to the bc plane, with a harmonic mean of 3.35. Their density-of-states mass, with all bands and valleys, is 11.4 mₑ. At the edge's own wavevector, the next band lies 0.65 eV lower. Among the states within 0.1 eV of the edge, that vertical distance falls to about 0.54 eV.", "The gap of these bands, 1.70 eV, is well under HSE06's with spin–orbit coupling, 3.22, so their edges may be other states than the real ones, or have other shapes."], "on_the_method": {"known_error": "We have no test on bands as narrow as its holes', whose masses depend strongly on the functional, and whose real carriers often hop as small polarons."}}, "run_times": {"this_property": ["r²SCAN single point with band energies, 2 runs (11 atoms, 60 k-points): 6 s (bands at 2 k-points) and 11 s (bands at 114 k-points) on 4 vCPUs (AMD EPYC).", "r²SCAN single point with band energies, 4 runs (11 atoms, 60 k-points): from 4 s (bands at 320 k-points) to 26 s (bands at 298 k-points) on 16 vCPUs, summing to 44 s.", "BoltzTraP2, band interpolation and Boltzmann transport (11 atoms, 2 bands, 636 irreducible k-points): 8 s on 4 vCPUs (AMD EPYC).", "Together these used 13 vCPU-minutes."]}}